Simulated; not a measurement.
{"series": "On fluorinated bixbyite Y₂O₃(111), with 3.1 F per nm², one Y atom takes one HCOO after another", "what_changes": "their number", "about": "These values are gathered from the members' own records, and the series may have further members that aren't given here. A pair of members is compared in the methods that have both. The methods disagree on it if two put it in opposite orders, each by more than any stated margin, and it's otherwise too close to tell if one is within that margin. Signs are counted likewise. A percentage is null where the mean size is within the margin. Agreement between methods doesn't show that they're right.", "quantities": [{"quantity": "the energy to take up the last ligand from its acid, in eV", "methods_and_checks": ["A model of a step in thermal atomic layer etching. Materials and reagents are varied systematically, so this pair needn't be a known or workable etch. Each value is the energy of its equation's right side less the left, so a large positive one is a very unfavourable step. What isn't in square brackets is a gas. Each gas is the one written molecule, though some would condense or form dimers, as those of Al and Ga do strongly. Plane-wave PAW DFT, with no zero-point terms. Learned potentials proposed the structures, r²SCAN+rVV10 converged them, and any other method is a single point on those. RPBE has no dispersion term, so can put a state that dispersion binds, as it does a large adsorbed molecule, far too high. This sort missed our check against the temperatures at which chlorosilanes and TiCl₄ begin to etch fluoride powders, which tests only an order. Over 17 cases, the energy of an atom's whole removal from one flat face in r²SCAN+rVV10 put 28 of 38 like pairs (74%) in the measured order, where the mark was 75% and chance gives 50%. Those cases rest on seven slabs, and no other ligand or sort of surface was tested. With two or more ligands on the atom, one search alone can miss a far lower form. "], "members": [{"member": "1", "note": "[surface] + HCOOH → [Y with 1 HCOO] + HF. By a learned potential, the surface with 1 HCOO on its Y atom and 1 F fewer is metastable by about 0.3 eV.", "r²SCAN+rVV10": 0.18, "HSE06-D3(BJ)": 0.12, "rev-vdW-DF2": 0.23, "RPBE": 0.56, "ωB97M-V": 0.15}, {"member": "2", "note": "[Y with 1 HCOO] + HCOOH → [Y with 2 HCOO] + HF. By a learned potential, the surface with 2 HCOO on its Y atom and 2 F fewer is metastable by about 0.6 eV.", "r²SCAN+rVV10": 0.16, "HSE06-D3(BJ)": 0.1, "rev-vdW-DF2": 0.21, "RPBE": 0.56, "ωB97M-V": 0.13}, {"member": "3", "note": "[Y with 2 HCOO] + HCOOH → [Y with 3 HCOO] + HF. By a learned potential, the surface with 2 HCOO on its Y atom and 2 F fewer is metastable by about 0.6 eV.", "r²SCAN+rVV10": 0.14, "HSE06-D3(BJ)": 0.08, "rev-vdW-DF2": 0.19, "RPBE": 0.57, "ωB97M-V": 0.11}], "agreement": {"margin": 0.03, "all methods but RPBE": {"on_each_member's_sign": {"agree": 3, "disagree": 0}, "on_each_pair's_order": {"agree": 1, "disagree": 0, "too_close_to_tell": 2}}, "all methods": {"on_each_member's_sign": {"agree": 3, "disagree": 0}, "on_each_pair's_order": {"agree": 0, "disagree": 0, "too_close_to_tell": 3}}, "HSE06-D3(BJ) against r²SCAN+rVV10": {"on_each_member's_sign": {"agree": 3, "disagree": 0}, "on_each_pair's_order": {"agree": 1, "disagree": 0, "too_close_to_tell": 2}, "mean_difference": -0.06, "mean_absolute_difference_as_percent_of_the_mean_size": 37.5, "mean_absolute_difference_in_changes_between_members_as_percent_of_their_mean_size": null}, "rev-vdW-DF2 against r²SCAN+rVV10": {"on_each_member's_sign": {"agree": 3, "disagree": 0}, "on_each_pair's_order": {"agree": 1, "disagree": 0, "too_close_to_tell": 2}, "mean_difference": 0.05, "mean_absolute_difference_as_percent_of_the_mean_size": 31.2, "mean_absolute_difference_in_changes_between_members_as_percent_of_their_mean_size": null}, "ωB97M-V against r²SCAN+rVV10": {"on_each_member's_sign": {"agree": 3, "disagree": 0}, "on_each_pair's_order": {"agree": 1, "disagree": 0, "too_close_to_tell": 2}, "mean_difference": -0.03, "mean_absolute_difference_as_percent_of_the_mean_size": 18.8, "mean_absolute_difference_in_changes_between_members_as_percent_of_their_mean_size": null}, "RPBE against r²SCAN+rVV10": {"on_each_member's_sign": {"agree": 3, "disagree": 0}, "on_each_pair's_order": {"agree": 0, "disagree": 0, "too_close_to_tell": 3}, "mean_difference": 0.403, "mean_absolute_difference_as_percent_of_the_mean_size": 252.1, "mean_absolute_difference_in_changes_between_members_as_percent_of_their_mean_size": null}}}, {"quantity": "the energy for the atom to leave with its ligands, in eV", "methods_and_checks": ["A model of a step in thermal atomic layer etching. Materials and reagents are varied systematically, so this pair needn't be a known or workable etch. Each value is the energy of its equation's right side less the left, so a large positive one is a very unfavourable step. What isn't in square brackets is a gas. Each gas is the one written molecule, though some would condense or form dimers, as those of Al and Ga do strongly. Plane-wave PAW DFT, with no zero-point terms. Learned potentials proposed the structures, r²SCAN+rVV10 converged them, and any other method is a single point on those. RPBE has no dispersion term, so can put a state that dispersion binds, as it does a large adsorbed molecule, far too high. This sort missed our check against the temperatures at which chlorosilanes and TiCl₄ begin to etch fluoride powders, which tests only an order. Over 17 cases, the energy of an atom's whole removal from one flat face in r²SCAN+rVV10 put 28 of 38 like pairs (74%) in the measured order, where the mark was 75% and chance gives 50%. Those cases rest on seven slabs, and no other ligand or sort of surface was tested. With two or more ligands on the atom, one search alone can miss a far lower form. "], "members": [{"member": "1", "note": "[Y with 1 HCOO] → [vacancy] + YF₂(HCOO). By a learned potential, the surface with 1 HCOO on its Y atom and 1 F fewer is metastable by about 0.3 eV.", "r²SCAN+rVV10": 7.98, "HSE06-D3(BJ)": 7.78, "rev-vdW-DF2": 7.09, "RPBE": 5.04, "ωB97M-V": 8.28}, {"member": "2", "note": "[Y with 2 HCOO] → [vacancy] + YF(HCOO)₂. By a learned potential, the surface with 2 HCOO on its Y atom and 2 F fewer is metastable by about 0.6 eV.", "r²SCAN+rVV10": 7.62, "HSE06-D3(BJ)": 7.47, "rev-vdW-DF2": 6.75, "RPBE": 4.47, "ωB97M-V": 7.94}, {"member": "3", "note": "[Y with 3 HCOO] → [vacancy] + Y(HCOO)₃. By a learned potential, the surface with 3 HCOO on its Y atom and 3 F fewer is metastable by about 0.6 eV.", "r²SCAN+rVV10": 7.47, "HSE06-D3(BJ)": 7.37, "rev-vdW-DF2": 6.62, "RPBE": 4.08, "ωB97M-V": 7.78}], "agreement": {"margin": 0.03, "all methods but RPBE": {"on_each_member's_sign": {"agree": 3, "disagree": 0}, "on_each_pair's_order": {"agree": 3, "disagree": 0}}, "all methods": {"on_each_member's_sign": {"agree": 3, "disagree": 0}, "on_each_pair's_order": {"agree": 3, "disagree": 0}}, "HSE06-D3(BJ) against r²SCAN+rVV10": {"on_each_member's_sign": {"agree": 3, "disagree": 0}, "on_each_pair's_order": {"agree": 3, "disagree": 0}, "mean_difference": -0.15, "mean_absolute_difference_as_percent_of_the_mean_size": 2.0, "mean_absolute_difference_in_changes_between_members_as_percent_of_their_mean_size": 19.6}, "rev-vdW-DF2 against r²SCAN+rVV10": {"on_each_member's_sign": {"agree": 3, "disagree": 0}, "on_each_pair's_order": {"agree": 3, "disagree": 0}, "mean_difference": -0.87, "mean_absolute_difference_as_percent_of_the_mean_size": 11.3, "mean_absolute_difference_in_changes_between_members_as_percent_of_their_mean_size": 7.8}, "ωB97M-V against r²SCAN+rVV10": {"on_each_member's_sign": {"agree": 3, "disagree": 0}, "on_each_pair's_order": {"agree": 3, "disagree": 0}, "mean_difference": 0.31, "mean_absolute_difference_as_percent_of_the_mean_size": 4.0, "mean_absolute_difference_in_changes_between_members_as_percent_of_their_mean_size": 3.9}, "RPBE against r²SCAN+rVV10": {"on_each_member's_sign": {"agree": 3, "disagree": 0}, "on_each_pair's_order": {"agree": 3, "disagree": 0}, "mean_difference": -3.16, "mean_absolute_difference_as_percent_of_the_mean_size": 41.1, "mean_absolute_difference_in_changes_between_members_as_percent_of_their_mean_size": 88.2}}}, {"quantity": "the energy of the whole removal from this site, in eV", "methods_and_checks": ["A model of a step in thermal atomic layer etching. Materials and reagents are varied systematically, so this pair needn't be a known or workable etch. Each value is the energy of its equation's right side less the left, so a large positive one is a very unfavourable step. What isn't in square brackets is a gas. Each gas is the one written molecule, though some would condense or form dimers, as those of Al and Ga do strongly. Plane-wave PAW DFT, with no zero-point terms. Learned potentials proposed the structures, r²SCAN+rVV10 converged them, and any other method is a single point on those. RPBE has no dispersion term, so can put a state that dispersion binds, as it does a large adsorbed molecule, far too high. This sort missed our check against the temperatures at which chlorosilanes and TiCl₄ begin to etch fluoride powders, which tests only an order. Over 17 cases, the energy of an atom's whole removal from one flat face in r²SCAN+rVV10 put 28 of 38 like pairs (74%) in the measured order, where the mark was 75% and chance gives 50%. Those cases rest on seven slabs, and no other ligand or sort of surface was tested. With two or more ligands on the atom, one search alone can miss a far lower form. "], "members": [{"member": "1", "note": "[surface] + HCOOH → [vacancy] + YF₂(HCOO) + HF.", "r²SCAN+rVV10": 8.16, "HSE06-D3(BJ)": 7.9, "rev-vdW-DF2": 7.32, "RPBE": 5.6, "ωB97M-V": 8.43}, {"member": "2", "note": "[surface] + 2 HCOOH → [vacancy] + YF(HCOO)₂ + 2 HF.", "r²SCAN+rVV10": 7.96, "HSE06-D3(BJ)": 7.7, "rev-vdW-DF2": 7.19, "RPBE": 5.59, "ωB97M-V": 8.21}, {"member": "3", "note": "[surface] + 3 HCOOH → [vacancy] + Y(HCOO)₃ + 3 HF.", "r²SCAN+rVV10": 7.94, "HSE06-D3(BJ)": 7.68, "rev-vdW-DF2": 7.24, "RPBE": 5.77, "ωB97M-V": 8.16}], "agreement": {"margin": 0.03, "all methods but RPBE": {"on_each_member's_sign": {"agree": 3, "disagree": 0}, "on_each_pair's_order": {"agree": 2, "disagree": 1}}, "all methods": {"on_each_member's_sign": {"agree": 3, "disagree": 0}, "on_each_pair's_order": {"agree": 0, "disagree": 2, "too_close_to_tell": 1}}, "HSE06-D3(BJ) against r²SCAN+rVV10": {"on_each_member's_sign": {"agree": 3, "disagree": 0}, "on_each_pair's_order": {"agree": 2, "disagree": 0, "too_close_to_tell": 1}, "mean_difference": -0.26, "mean_absolute_difference_as_percent_of_the_mean_size": 3.2, "mean_absolute_difference_in_changes_between_members_as_percent_of_their_mean_size": 0.0}, "rev-vdW-DF2 against r²SCAN+rVV10": {"on_each_member's_sign": {"agree": 3, "disagree": 0}, "on_each_pair's_order": {"agree": 2, "disagree": 0, "too_close_to_tell": 1}, "mean_difference": -0.77, "mean_absolute_difference_as_percent_of_the_mean_size": 9.6, "mean_absolute_difference_in_changes_between_members_as_percent_of_their_mean_size": 63.6}, "ωB97M-V against r²SCAN+rVV10": {"on_each_member's_sign": {"agree": 3, "disagree": 0}, "on_each_pair's_order": {"agree": 2, "disagree": 0, "too_close_to_tell": 1}, "mean_difference": 0.247, "mean_absolute_difference_as_percent_of_the_mean_size": 3.1, "mean_absolute_difference_in_changes_between_members_as_percent_of_their_mean_size": 22.7}, "RPBE against r²SCAN+rVV10": {"on_each_member's_sign": {"agree": 3, "disagree": 0}, "on_each_pair's_order": {"agree": 0, "disagree": 1, "too_close_to_tell": 2}, "mean_difference": -2.37, "mean_absolute_difference_as_percent_of_the_mean_size": 29.5, "mean_absolute_difference_in_changes_between_members_as_percent_of_their_mean_size": 177.3}}}]}